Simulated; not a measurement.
{"formula": "PtInSb", "space_group": "F-43m", "property": "orbital make-up of the electronic states", "method": {"name": "r²SCAN, with Löwdin's projections of the states", "program": "our DFT code", "known_error": "In our tests on 61 crystals, our DFT code and VASP agreed within 0.05 eV on a centre and 1 point on a share nine times in ten, but another choice of orbitals often changes a share by 10 to 60% of itself, and typically moves a centre by 0.1 eV, or by 0.3 for an early metal's d and 0.7 for a metal's p."}, "notes": ["Our DFT code projects the states on free atoms' orbitals, made orthogonal by Löwdin's method, and our own script averages over energy, so counts and shares are approximate.", "A shell's centre is the mean energy of the middle 80% of its filled states, over all its element's atoms, and its marks are the means around their 10% and 90% points. Its count includes its share of the bonds, so a formally empty shell has one too.", "Energies are from the Fermi level, and states are counted down to −12 eV, or −17 for In 5s, In 5p, Sb 5s and Sb 5p. A shell may have gaps between its marks, so its centre is a mean and needn't be a level. Weight in a distant band can pull a mark far out, and the centre too.", "Densities of states are of both spins, and are converged to about 5%, except beside narrow peaks and in dips. Those at the Fermi level are averaged over about 0.1 eV, so beside a steep edge they take in its tail.", "The rest of the states lies in shells that aren't named, such as most elements' outer s, or in no orbital, as between the atoms. Most metals' empty p shells aren't projected on, so their neighbours' counts and shares take in part of that weight.", "These states are calculated without spin–orbit coupling, which would split In 5p, Pt 5d and Sb 5p."], "structure": {"cell": {"a": 6.477}, "sites": [["Pt", "4a", 0, 0, 0], ["In", "4c", 0.25, 0.25, 0.25], ["Sb", "4d", 0.75, 0.75, 0.75]], "relaxed_in": "r²SCAN", "starting_structure": "a calculated one from the Open Quantum Materials Database"}, "values": {"filled_shells": {"Pt 5d": {"electrons_per_atom": 9.0, "centre_eV": -4.07, "lower_mark_eV": -5.8, "upper_mark_eV": -2.3}, "In 5s": {"electrons_per_atom": 1.2, "centre_eV": -6.12, "lower_mark_eV": -9.3, "upper_mark_eV": -1.5}, "In 5p": {"electrons_per_atom": 1.9, "centre_eV": null, "lower_mark_eV": null, "upper_mark_eV": -1.2}, "Sb 5s": {"electrons_per_atom": 1.6, "centre_eV": -9.9, "lower_mark_eV": -11.7, "upper_mark_eV": -3.1}, "Sb 5p": {"electrons_per_atom": 3.2, "centre_eV": -4.23, "lower_mark_eV": -7.4, "upper_mark_eV": -1.0}}, "states_at_the_fermi_level_per_eV_per_atom": 0.3, "mean_states_per_eV_per_atom_in_ranges_from_the_fermi_level": {"−1.5 to 0 eV": 0.31, "−0.3 to 0 eV": 0.28, "0 to 0.3 eV": 0.34, "0 to 1.5 eV": 0.42}, "shares_at_the_fermi_level_percent": {"Sb 5p": 29, "Pt 5d": 25, "In 5s": 19, "In 5p": 15, "Sb 5s": 8, "the rest": 6}, "states_at_the_fermi_level_per_eV_per_atom_of_its_element": {"Pt 5d": 0.22, "In 5s": 0.17, "In 5p": 0.13, "Sb 5s": 0.067, "Sb 5p": 0.26}}, "ground_state": {"method": "r²SCAN", "program": "our DFT code", "energy_above_hull_meV_per_atom": 110, "magnetic_order": "none"}, "notes_on_the_results": {"notes": ["Part of In 5p lies far down, among the s bands, which pull its lower mark down to −10.9 eV, and can pull its centre too, which comes out at −4.70 eV, so neither is given as a value.", "Within 1.5 eV of the Fermi level the density of states, per eV and atom and averaged over about 0.1 eV, is highest (0.57) at +0.60 eV. It stays above half of that from −0.03 to +1.33 eV. Within 1.5 eV of the Fermi level it is lowest (0.16) at the upper end of that range."]}, "run_times": {"this_property": ["Our DFT code, r²SCAN single point with density of states (3 atoms, 10×10×10 k-mesh, 18×18×18 k-mesh for the density of states): 34 s on 4 vCPUs (Intel Xeon)."]}}